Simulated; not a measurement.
{"material": "amorphous Ge₂₃Se₅₃S₂₄", "nominal_atomic_percent": {"Ge": 23.0, "S": 24.0, "Se": 53.0}, "how_its_cells_were_made": "A learned potential (a NEP) cooled 6 melts of about 100 atoms (starting temperature 1200 K) at 0.7 K/ps, under 0.3 GPa, and another, PET-MAD, annealed them. VASP, in r²SCAN+rVV10 without spin, then relaxed each glass's atoms and volume at 0 K. The melts were cooled under a load, which was chosen to bring six trial glasses near their measured densities. So fast a quench leaves more disorder than a real glass has, and the composition may really crystallise or unmix.", "cell": "Number 2 of 6. One cell's values scatter about the glass's.", "atoms_in_the_cell": {"Ge": 23, "S": 24, "Se": 53}, "structure": {"method": "A learned potential's quench, last relaxed in r²SCAN+rVV10 by our DFT code.", "cubic_cell_side_angstrom": 14.409, "positions_angstrom": {"Ge": [[0.05, 0.57, 6.49], [10.39, 4.83, 3.83], [10.43, 9.39, 11.49], [0.3, 7.55, 1.72], [6.48, 6.98, 7.27], [13.33, 14.14, 3.27], [12.57, 7.7, 4.62], [9.46, 7.48, 5.98], [12.38, 11.57, 9.26], [9.32, 6.2, 12.47], [1.38, 1.76, 8.92], [8.41, 10.27, 0.06], [1.79, 7.71, 5.03], [1.47, 4.76, 0.38], [3.61, 5.29, 6.38], [9.43, 2.53, 2.05], [11.58, 13.03, 6.2], [3.33, 14.17, 10.57], [12.64, 1.41, 0.94], [3.11, 13.16, 13.35], [7.91, 3.08, 12.77], [9.65, 13.65, 9.07], [3.33, 7.88, 8.44]], "S": [[12.24, 5.27, 10.45], [12.89, 1.91, 3.12], [2.81, 10.93, 13.24], [10.79, 10.0, 9.35], [7.75, 8.72, 6.7], [13.58, 13.76, 1.09], [2.5, 5.83, 8.25], [4.68, 0.88, 4.35], [13.26, 2.73, 13.81], [5.44, 7.6, 9.14], [14.11, 11.06, 10.58], [8.43, 8.15, 0.81], [4.88, 13.78, 12.12], [11.04, 8.98, 5.64], [13.07, 11.63, 7.13], [8.6, 11.72, 1.81], [14.25, 8.25, 5.95], [0.81, 14.05, 8.38], [7.59, 5.21, 13.47], [3.47, 1.84, 9.74], [11.7, 13.57, 9.98], [0.09, 5.38, 2.05], [2.11, 5.48, 4.76], [5.16, 6.65, 5.53]], "Se": [[7.14, 11.16, 9.16], [8.06, 10.5, 3.55], [5.47, 2.85, 4.69], [0.09, 8.95, 9.87], [1.39, 14.08, 11.98], [12.39, 5.36, 4.98], [2.19, 8.52, 2.84], [1.44, 2.42, 0.13], [7.76, 4.97, 7.47], [13.09, 3.89, 9.02], [6.85, 3.48, 10.67], [5.39, 8.45, 13.7], [4.75, 3.32, 6.92], [6.94, 1.39, 14.13], [7.08, 2.53, 1.75], [4.47, 3.99, 13.62], [8.49, 8.04, 11.23], [8.18, 12.68, 10.64], [3.2, 13.77, 1.22], [5.42, 12.02, 5.65], [5.73, 10.76, 3.66], [1.15, 11.03, 0.29], [12.66, 8.55, 2.41], [6.99, 1.59, 9.31], [2.41, 11.67, 2.15], [10.69, 4.47, 1.51], [9.53, 2.69, 4.43], [3.88, 2.15, 0.53], [0.58, 5.86, 12.89], [14.31, 2.53, 10.58], [6.38, 14.08, 5.29], [0.93, 7.98, 13.87], [10.15, 4.45, 10.86], [0.97, 2.75, 6.8], [10.3, 2.73, 12.74], [9.25, 1.56, 8.6], [12.25, 8.01, 12.08], [12.12, 0.9, 6.57], [3.54, 12.58, 8.78], [10.27, 0.86, 0.56], [9.89, 5.95, 7.73], [6.29, 8.1, 1.41], [6.3, 10.62, 13.37], [3.68, 5.57, 0.78], [10.31, 10.99, 13.25], [0.84, 13.76, 4.63], [3.01, 9.19, 6.49], [4.91, 11.0, 9.82], [2.36, 8.79, 10.41], [9.4, 12.53, 6.96], [11.16, 6.87, 13.81], [11.57, 12.65, 3.87], [8.75, 6.51, 3.96]]}}, "density": {"method": "The volume that VASP's r²SCAN+rVV10 gave after the learned potential's quench.", "known_error": "It was about 4% under the measured density in 32 chalcogenide glasses and films.", "g_per_cm3": 3.68}, "thermal_conductivity": {"method": "Calculated by the harmonic theory of Allen and Feldman, in r²SCAN+rVV10 without spin, by our plane-wave PAW DFT code. That relaxed the cell's atoms again at its volume, to 0.003 eV/Å, and found its force constants by perturbation theory, at 300 eV and Γ. They were interpolated to 4×4×4 wavevectors, with the long-ranged forces of the Born charges. A mode's diffusivity sums its couplings to the others by the heat flux, and we gave that sum's delta function a Gaussian's standard deviation of 0.47 meV, which is four spacings of the lower half of the modes. The modes have Bose–Einstein statistics, and the structure is frozen at every temperature. Anharmonicity, the long free paths of sound waves, any electrons' heat and a film's interfaces are left out.", "known_error": "It usually reads low, and it failed its check on changes. For about 35 chalcogenide glasses and films at room temperature, it gave a median of about 0.75 of the measured value, and 0.6 to 1.15 for eight in ten. Most bulk selenides read about 0.7, as did Ge₂Sb₂Te₅, the best-measured film, while one laboratory's films and two Te-rich glasses mostly read high. It followed the changes among bulk Ge–Ga–Se glasses, but among like tellurides it did worse than assuming none. Other temperatures are unchecked, and many such glasses soften or crystallise below 600 K.", "at_300_k_w_per_m_k": 0.136, "along_x_y_and_z_at_300_k_w_per_m_k": [0.164, 0.125, 0.118], "by_temperature_w_per_m_k": {"100 K": 0.121, "150 K": 0.129, "200 K": 0.132, "250 K": 0.134, "300 K": 0.136, "400 K": 0.137, "500 K": 0.138, "600 K": 0.138}}, "dielectric_response": {"method": "Perturbation theory in r²SCAN+rVV10 by our DFT code, on one shifted k-point, with the ions' part from the harmonic modes at Γ. One soft mode can dominate that part in a cell.", "known_error": "These weren't checked against measurements, and defect levels in a quenched cell's gap can inflate them. In 99 chalcogenide cells the electronic constant was a median 6% above that of a method in VASP, and the static one 9%. In this cell, the program warned that the k-points may be too few for this response.", "electronic_dielectric_constant": 5.95, "static_dielectric_constant": 9.6, "mean_born_charges_e": {"Ge": 2.45, "S": -1.29, "Se": -0.48}}, "run_times": ["r²SCAN+rVV10 relaxation, perturbation theory with a field and Allen–Feldman sums in our DFT code (100 atoms): 891 s on 16 vCPUs (AMD EPYC)."]}